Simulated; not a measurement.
{"series": "SiCl(CH3)2*, on the clean faces of conductors", "what_changes": "the face", "about": "These values are gathered from the members' own records, and the series may have further members that aren't given here. A pair of members is compared in the methods that have both. The methods disagree on it if two put it in opposite orders, each by more than any stated margin, and it's otherwise too close to tell if one is within that margin. Signs are counted likewise. A percentage is null where the mean size is within the margin. Agreement between methods doesn't show that they're right.", "quantities": [{"quantity": "the energy of 2 CH4(g) + SiH4(g) + HCl(g) → SiCl(CH3)2* + 3.5 H2(g), in eV", "methods_and_checks": ["Plane-wave PAW DFT. rev-vdW-DF2 made the structures and vibrations, from starts that learned potentials proposed, and r²SCAN+rVV10, optB88-vdW and RPBE are single points on those structures. optB88-vdW is close kin to rev-vdW-DF2, so their agreement shows little, and RPBE has no dispersion, so it binds large fragments too weakly. A star marks what is adsorbed. Each fragment is alone in its cell on a clean face, where a film that grows is crowded and rough. Energies are electronic, with no zero-point energy unless they say so. Against 9 binding energies of H, O and small molecules on Ru, Rh and Ir, derived from measurements, the mean absolute error was 0.33 eV (29% of the mean size) in rev-vdW-DF2, 0.49 (43%) in r²SCAN+rVV10, 0.33 (29%) in optB88-vdW and 0.29 (25%) in RPBE. In rev-vdW-DF2, all of them were too strong. RPBE's error is mostly that of NH₃ and two alkanes, which it binds too weakly or not at all. In rev-vdW-DF2, 7 differences between them of over 0.2 eV (0.61 on average) were 25% off, and 100% had the right sign. So rev-vdW-DF2 missed our pass mark (0.2 eV and 25%, with differences under 50% off and 85% right in sign). Trends between faces are barely tested. No measured case had a halogen, a precursor or a large ligand, or was on Mo or a compound."], "members": [{"member": "Co(0001)", "note": "In DFT 1 of its 5 starts didn't stay whole, and the lowest of those became Si(CH3)2* + Cl*, so this minimum may be a high and short-lived one, whose energy is no guide to how strongly the face binds it.", "rev-vdW-DF2": -1.64, "r²SCAN+rVV10": -1.72, "optB88-vdW": -1.68, "RPBE": -0.27}, {"member": "Cu(111)", "rev-vdW-DF2": -1.08, "r²SCAN+rVV10": -1.32, "optB88-vdW": -1.13, "RPBE": 0.18}, {"member": "Ir(111)", "rev-vdW-DF2": -2.27, "r²SCAN+rVV10": -2.57, "optB88-vdW": -2.31, "RPBE": -0.85}, {"member": "Ni(111)", "rev-vdW-DF2": -1.73, "r²SCAN+rVV10": -1.88, "optB88-vdW": -1.79, "RPBE": -0.36}, {"member": "Ru(0001)", "rev-vdW-DF2": -2.09, "r²SCAN+rVV10": -2.31, "optB88-vdW": -2.11, "RPBE": -0.71}, {"member": "W(110)", "note": "In DFT 2 of its 5 starts didn't stay whole, and the lowest of those became Si(CH3)2* + Cl*, so this minimum may be a high and short-lived one, whose energy is no guide to how strongly the face binds it.", "rev-vdW-DF2": -2.04, "r²SCAN+rVV10": -2.29, "optB88-vdW": -2.0, "RPBE": -0.7}], "agreement": {"margin": 0.05, "all methods but RPBE": {"on_each_member's_sign": {"agree": 6, "disagree": 0}, "on_each_pair's_order": {"agree": 14, "disagree": 0, "too_close_to_tell": 1}}, "all methods": {"on_each_member's_sign": {"agree": 5, "disagree": 1}, "on_each_pair's_order": {"agree": 14, "disagree": 0, "too_close_to_tell": 1}}, "r²SCAN+rVV10 against rev-vdW-DF2": {"on_each_member's_sign": {"agree": 6, "disagree": 0}, "on_each_pair's_order": {"agree": 14, "disagree": 0, "too_close_to_tell": 1}, "mean_difference": -0.207, "mean_absolute_difference_as_percent_of_the_mean_size": 11.4, "mean_absolute_difference_in_changes_between_members_as_percent_of_their_mean_size": 18.7}, "optB88-vdW against rev-vdW-DF2": {"on_each_member's_sign": {"agree": 6, "disagree": 0}, "on_each_pair's_order": {"agree": 14, "disagree": 0, "too_close_to_tell": 1}, "mean_difference": -0.0283, "mean_absolute_difference_as_percent_of_the_mean_size": 2.3, "mean_absolute_difference_in_changes_between_members_as_percent_of_their_mean_size": 7.8}, "RPBE against rev-vdW-DF2": {"on_each_member's_sign": {"agree": 5, "disagree": 1}, "on_each_pair's_order": {"agree": 14, "disagree": 0, "too_close_to_tell": 1}, "mean_difference": 1.36, "mean_absolute_difference_as_percent_of_the_mean_size": 75.0, "mean_absolute_difference_in_changes_between_members_as_percent_of_their_mean_size": 12.1}}}]}